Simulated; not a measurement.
{"formula": "Co2B", "space_group": "I4/mcm", "property": "dilute substitutional solute", "of": {"solute": "Ba", "on_the_site_of": "Co"}, "method": {"name": "r²SCAN supercell, relaxed in a fixed cell and corrected for its strain", "program": "dft", "known_error": "In pure non-magnetic metals, plain r²SCAN missed 22 measured heats of solution by 0.13 eV on average and up to 0.5, 32 changes of volume by 0.6 Å³ and up to 3.8, with transition metals' the worst, and 18 bindings with a vacancy by 0.07 eV and up to 0.2, and all three heats at saturation were 0.3 to 0.7 eV too high; no compound was checked; no magnet was checked in this functional."}, "notes": ["One atom of Ba took the place of one of Co in a ferromagnetic supercell of 96 atoms that repeats every 9.8 Å, and the atoms were relaxed in the fixed cell.", "No site between the atoms was calculated. Each relaxation kept its starting symmetry, so a lower form with less would have been missed. Zero-point motion and the entropy of vibrations are left out.", "The remaining notes are on the crystal's structure and ground state.", "r²SCAN puts the magnetic metals Cr, Fe and Co too low in energy beside many of their compounds, so one that has been made can seem unstable, most of all where that element is among its competing phases.", "r²SCAN can give a metal moments that are too large, or that the real one lacks, and can choose the wrong order."], "values": {"replaces": "Co", "heat_of_solution_from_its_element_eV": 9.09, "chemical_potential_of_the_replaced_atom_for_that_heat_from_its_element_eV": 0.0, "heat_of_solution_at_saturation_eV": 9.17, "change_of_volume_Å3_per_solute_atom": 18.2}, "structure": {"cell": {"a": 4.92, "c": 4.26}, "sites": [["Co", "8h", 0.1689, 0.6689, 0], ["B", "4a", 0, 0, 0.25]], "relaxed_in": "r²SCAN", "starting_structure": "a measured one from the Crystallography Open Database"}, "ground_state": {"method": "r²SCAN", "program": "dft", "energy_above_hull_meV_per_atom": 9, "magnetic_order": "ferromagnetic"}, "notes_on_the_results": {"notes": ["Its heat of solution on Co is 9.09 eV, counted from bcc Ba (space group Im-3m). That is for the growth of the host that favours the solute most, with a chemical potential, counted from the element at 0 K, of 0.00 eV for Co, in equilibrium with solid CoB from the Materials Project. At saturation the heat on Co is 9.17 eV, with chemical potentials, counted from the elements at 0 K, of −0.08 eV for Ba and 0.00 eV for Co, in equilibrium with elemental Co and solid BaB₆ from the Materials Project. The higher that is, the less dissolves there. The other elements' sites weren't calculated, and may be cheaper.", "Relaxing moves the nearest atoms: 4 B by 0.34 Å outwards on average; 3 Co by 0.10 to 0.22 Å outwards. By the cell's stress and the host's bulk modulus, each atom of Ba would swell the crystal by 18.2 Å³, or 212% of a mean atom's volume. For the fixed cell's strain, 0.23 eV has been taken off its energy there. For so large a misfit, larger cells changed the heats by up to 0.2 eV in our tests. The Ba has next to no moment. It changes the crystal's net moment by −5.25 μB."]}, "run_times": {"this_property": ["Choice of a supercell: 2 s on 16 vCPUs (Intel Xeon).", "r²SCAN single point, 3 runs (6 atoms, 3,200 k-points, spin-polarised): 36 to 52 s each on 16 vCPUs (AMD EPYC), summing to 2.3 min.", "r²SCAN single point (96 atoms, 200 k-points, spin-polarised): 9.0 min on 32 vCPUs (AMD EPYC).", "r²SCAN relaxation in a fixed cell, 2 runs (96 atoms, 16 k-points, spin-polarised): 2.9 min (5 steps) and 4.2 min (8 steps) on 16 vCPUs (AMD EPYC).", "Together these used 7.3 vCPU-hours.", "Its runs, timed or not, include those on the perfect crystal, but not any shared ones behind its elements' energies and its competing phases."]}}